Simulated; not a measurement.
{"step": "CH3CH(CH3)NC(CH3)NC(CH2)CH3* → CH3CH(CH3)NC(CH3)NC(CH2)CH2* + H*", "face": "Cu(111)", "about": "Part of a network of reactions for the thermal atomic layer deposition of Cu on itself. The slab was cut from the crystal at rev-vdW-DF2's lattice (a = 3.608 Å), and is 6.2 Å thick, with its lowest 50% of atoms held. In rev-vdW-DF2's tests of this slab with Cl, CO and an adatom, a finer k-mesh than the energies' moved an energy of adsorption by up to 0.02 eV (1.4%), a wider cell (where the site was the same) by 0.03 eV (2.2%), and more held layers by 0.04 eV (3.0%), where the percentages are of those energies' mean size.", "method": "Plane-wave PAW DFT in our DFT code. rev-vdW-DF2 made the structures and vibrations, from starts that learned potentials proposed, and r²SCAN+rVV10, optB88-vdW and RPBE are single points on those structures. optB88-vdW is close kin to rev-vdW-DF2, so their agreement shows little, and RPBE has no dispersion, so it binds large fragments too weakly. A star marks what is adsorbed. Each fragment is alone in its cell on a clean face, where a film that grows is crowded and rough. Energies are electronic, with no zero-point energy unless they say so. The slab is Cu100, with its lowest 50 atoms held, in a cell of 1.41 nm² by 25 Å, with a dipole correction. Its k-mesh is 2×2 shifted for structures and 3×3 shifted for energies, which are extrapolated from a Gaussian smearing of 0.2 eV. Each energy had a search for lower electronic states. rev-vdW-DF2's also tested for a magnet, and the other methods have spin only where it found one. Wavenumbers are with the slab held still, so by the reduced mass the stretch of a bond to one of its atoms is too low, by up to about half where that atom is much the lighter. Reactants and products are each at their lowest found, and apart, from runs that aren't among those timed here. Atoms count as bonded within 1.22 times the sum of their covalent radii plus 0.1 Å, and hollows of different stacking aren't told apart.", "search": "The learned potential PET-MAD began 18 scans and 40 guesses with the bonds half made, and refined the lowest, which it also tried at 24 other places. Another learned potential climbed from 32 copies of the lowest tops. DFT tried 4 of the lowest paths, and a lower one may exist. Moves between sites and conformers are taken to be faster than the step. One calculator jumped between all these structures, which is the likely cause of any warning on its trajectory's energy.", "known_errors": ["Against 15 barriers of small molecules on Ru, Rh, Ir and NiAl, derived from measurements (three are those of functionals that match molecular beams, one of them RPBE), the mean absolute error was 0.41 eV (46% of the mean size) in rev-vdW-DF2, 0.50 (55%) in r²SCAN+rVV10, 0.35 (39%) in optB88-vdW and 0.16 (18%) in RPBE. On average rev-vdW-DF2 put the 7 from the gas 0.56 eV (77%) too low, the 5 splittings on the surface 0.29 eV (31%) too low and the 3 recombinations 0.28 eV (22%) too high. In rev-vdW-DF2, 29 differences between them of over 0.2 eV (0.87 on average) were 58% off, and 86% had the right sign. So rev-vdW-DF2 missed our pass mark (0.2 eV and 25%, with differences under 50% off and 85% right in sign). RPBE met it. Trends between faces are barely tested. No measured case had a halogen, a precursor or a large ligand, or was on Mo or a silicide.", "A random 162 steps were searched again on PET-MAD alone, about three times as hard and from another seed. In rev-vdW-DF2 its top was over 0.1 eV lower (about 14% of a typical barrier) in 24, and that much higher in 11. Only 10 of the lower ones were converged saddles that lead to the products, and those were at most 0.5 eV lower.", "As a test of the program alone, VASP made r²SCAN+rVV10 single points on the same structures for 1099 steps of smaller fragments without spin. Its barriers differed from our DFT code's by a mean 0.004 eV (0.6% of their mean size), and by at most 0.03."], "outcome": "The top is a saddle that was converged on DFT's forces, with a negative curvature along its mode. DFT relaxations from its two sides gave the structures before and after it. Those could stop at 0.05 eV/Å, so either may be a shelf and no true minimum.", "top_above_the_reactants_eV": {"rev-vdW-DF2": 1.06, "r²SCAN+rVV10": 1.03, "optB88-vdW": 1.12, "RPBE": 1.17, "range": "0.14 eV, 13% of their mean size (0.09 eV without RPBE)"}, "reaction_energy_eV": {"rev-vdW-DF2": 0.33, "r²SCAN+rVV10": 0.13, "optB88-vdW": 0.4, "RPBE": 0.55, "range": "0.42 eV, 119% of their mean size (0.27 eV without RPBE)", "signs": "agree"}, "rates": {"about": "By transition-state theory, at kT/h over the highest in free energy of the top and the two sides, with no tunnelling, diffusion or count of equivalent paths. Where two fragments meet, a constant is per site, and is to be multiplied by both coverages. The adsorbate's atoms vibrate harmonically on a rigid slab, with imaginary modes and those under 50 cm⁻¹ raised to that, which understates the entropy of what is loosely bound.", "°C": [200, 300, 400], "forward": {"rev-vdW-DF2_zero_point_change_to_the_top_eV": -0.2, "rev-vdW-DF2_prefactor_over_the_top_at_300_°C_per_s": "3.3e+12", "log10_rate_constant_per_s": {"rev-vdW-DF2": [3.3, 5.0, 6.2], "r²SCAN+rVV10": [3.7, 5.3, 6.4], "optB88-vdW": [2.7, 4.5, 5.7], "RPBE": [2.1, 4.0, 5.3], "range": [1.6, 1.3, 1.1], "range_without_RPBE": [1.0, 0.8, 0.7]}}, "backward": {"rev-vdW-DF2_zero_point_change_to_the_top_eV": -0.04, "rev-vdW-DF2_prefactor_over_the_top_at_300_°C_per_s": "2.2e+13", "log10_rate_constant_per_s": {"rev-vdW-DF2": [5.9, 7.3, 8.2], "r²SCAN+rVV10": [4.2, 5.8, 7.0], "optB88-vdW": [6.0, 7.4, 8.3], "RPBE": [7.1, 8.2, 9.1], "range": [2.9, 2.4, 2.1], "range_without_RPBE": [1.8, 1.6, 1.3]}}}, "in_rev-vdW-DF2": {"apart": {"CH3CH(CH3)NC(CH3)NC(CH2)CH3*": "C to 1 Cu; N to 2 Cu; N to 1 Cu", "CH3CH(CH3)NC(CH3)NC(CH2)CH2*": "C to 1 Cu (×3); N to 2 Cu; N to 1 Cu", "H*": "H to 3 Cu"}, "along_the_path": {"before": {"eV_against_the_top_on_the_structures_mesh": -1.01, "parting_C5–H6_Å": 1.1, "bonded": "C to 1 Cu; N to 1 Cu (×2)"}, "top": {"eV_against_the_top_on_the_structures_mesh": 0.0, "parting_C5–H6_Å": 1.64, "bonded": "C to 1 Cu; H to 1 Cu; N to 1 Cu (×2)"}, "after": {"eV_against_the_top_on_the_structures_mesh": -0.4, "parting_C5–H6_Å": 2.58, "bonded": "C to 1 Cu (×2); H to 3 Cu; N to 1 Cu (×2)"}}, "at_the_top": {"bonds_to_the_slab_Å": {"C1–Cu(s)": [2.11], "H6–Cu(s)": [1.67], "N9–Cu(s)": [1.95], "N15–Cu(s)": [2.03]}, "own_bonds_Å": {"C1–C4": 1.43, "C4–C5": 1.43, "C4–N9": 1.41, "N9–C10": 1.34, "C10–C11": 1.52, "C10–N15": 1.33, "N15–C16": 1.47, "C16–C18": 1.53, "C16–C22": 1.52}, "bader_charge_e": -0.67, "bader_charges_e": {"C1": -0.15, "C4": 0.33, "C5": -0.11, "N9": -1.16, "C10": 1.03, "C11": 0.02, "N15": -1.1, "C16": 0.36, "C18": 0.01, "C22": 0.01}, "work_function_eV": {"clean": 5.04, "with_it": 3.88}, "d_band_centre_of_the_bonded_atoms_when_clean_eV": -2.45, "largest_move_of_a_slab_atom_Å": 0.3, "wavenumbers_cm-1": "1062i 41 57 66 88 95 125 144 160 199 227 237 250 262 278 293 306 353 403 436 462 474 519 546 564 641 684 804 813 832 848 881 897 921 952 968 998 1002 1017 1049 1108 1113 1157 1263 1284 1285 1308 1330 1332 1350 1351 1389 1398 1413 1417 1419 1422 1430 1436 1438 1478 2823 2865 2951 2957 2964 2978 3009 3010 3011 3012 3021 3048 3097 3115", "structure_Å": "C1 0.00 0.00 2.16; H2 0.87 0.55 2.54; H3 -0.97 0.43 2.44; C4 0.08 -1.42 2.20; C5 1.31 -2.13 2.44; H6 2.23 -2.62 1.16; H7 2.13 -1.57 2.88; H8 1.21 -3.17 2.76; N9 -1.08 -2.16 1.89; C10 -1.66 -3.02 2.75; C11 -1.36 -2.86 4.22; H12 -2.27 -2.57 4.77; H13 -0.61 -2.07 4.38; H14 -0.98 -3.79 4.67; N15 -2.53 -3.92 2.29; C16 -3.35 -4.66 3.27; H17 -2.92 -4.51 4.27; C18 -4.78 -4.11 3.29; H19 -5.38 -4.62 4.07; H20 -5.27 -4.29 2.32; H21 -4.79 -3.03 3.48; C22 -3.32 -6.16 3.03; H23 -3.88 -6.43 2.11; H24 -3.82 -6.69 3.86; H25 -2.29 -6.54 2.92; Cu(s) -0.09 0.35 0.09; Cu(s) 1.19 -1.93 0.06; Cu(s) -1.48 -1.96 0.00; Cu(s) -2.72 -4.17 0.29"}}, "notes": ["Whatever has over nine atoms other than H is in a wider cell than the rest. Each energy is taken against its own cell's clean slab."], "run_times": ["a search for a fragment's poses with the learned potential PET-MAD (125 atoms): 1,484 s on 16 vCPUs (Intel Xeon).", "a search for a step's saddles with the learned potential PET-MAD (125 atoms): 824 s on 16 vCPUs (Intel Xeon).", "rev-vdW-DF2 search for a saddle and its ends in our DFT code, with the learned potential PET-MAD choosing the steps, 2 runs (125 atoms): 1,453 to 1,536 s each on 16 vCPUs (AMD EPYC).", "rev-vdW-DF2 relaxation of a slab in our DFT code (100 atoms): 52 s on 16 vCPUs (AMD EPYC).", "rev-vdW-DF2 single point on a slab in our DFT code, with a search for lower electronic states, 3 runs (100 to 125 atoms): 39 to 1,080 s each on 16 vCPUs (AMD EPYC, Intel Xeon).", "r²SCAN+rVV10 single point on a slab in our DFT code, with a search for lower electronic states, 2 runs (100 to 125 atoms): 264 to 729 s each on 16 vCPUs (AMD EPYC, Intel Xeon).", "optB88-vdW single point on a slab in our DFT code, with a search for lower electronic states, 2 runs (100 to 125 atoms): 177 to 194 s each on 16 vCPUs (AMD EPYC, Intel Xeon).", "RPBE single point on a slab in our DFT code, with a search for lower electronic states, 2 runs (100 to 125 atoms): 108 to 118 s each on 16 vCPUs (AMD EPYC, Intel Xeon).", "searches for saddles and their ends with a learned potential, and not DFT (125 atoms): 20 s on one shared H100.", "rev-vdW-DF2 force constants of an adsorbate by finite differences in our DFT code, 5 runs (125 atoms): 1,159 to 3,339 s each on 16 vCPUs (AMD EPYC, Intel Xeon)."]}